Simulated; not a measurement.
{"formula": "Ca2ZrTiSi2O10", "space_group": "P-1", "property": "dielectric response", "method": {"name": "r²SCAN perturbation theory, at 0 K", "program": "dft", "known_error": "In our tests against measurements, in r²SCAN, electronic permittivities under 5, in transition metals' compounds, were typically 10% off (4 crystals), and static ones under 20 were 4% off (85, mostly measured at room temperature)."}, "notes": ["The indices and the reflectance, at normal incidence, hold well below the gap and above the vibrations, and the polarisability is by Clausius and Mossotti's relation. A single permittivity is a mean over directions, and the single index and the reflectance follow from the mean electronic permittivity. The principal indices are listed lowest first, and the birefringence is their spread.", "Tensors have x along a and y in the plane of a and b, and a Born tensor is that of the atom at its site's listed position, with a row for each direction of the field. An element's sites are numbered in the structure's order.", "The listed frequencies are harmonic, at Γ and transverse, with each degenerate set given once. Stability away from Γ wasn't calculated.", "The remaining notes are on the crystal's structure and ground state.", "In a wide-gap oxide of Ti, V, Nb, Ta, Mo or W, the gap in r²SCAN is typically 0 to 15% below the measured edge of absorption, by our tests."], "values": {"static_permittivity": 19.2, "electronic_permittivity": 3.74, "ionic_permittivity": 15.4, "refractive_index": 1.93, "principal_refractive_indices": [1.876, 1.899, 2.022], "birefringence": 0.146, "reflectance_below_the_gap": 0.101, "electronic_polarisability_Å3_per_formula_unit": 22.1, "static_permittivity_tensor": [[15.4, 3.6, -2.2], [3.6, 16.8, -5.0], [-2.2, -5.0, 25.2]], "electronic_permittivity_tensor": [[3.6, -0.03, 0], [-0.03, 3.59, -0.18], [0, -0.18, 4.02]], "born_charges_e": [{"site": "Ca", "mean": 2.44, "tensor": [[2.6, -0.11, 0.12], [-0.16, 2.63, 0.05], [0.2, 0.05, 2.1]]}, {"site": "Zr", "mean": 5.79, "tensor": [[4.69, 0, -0.34], [0.47, 5.14, -0.82], [-0.72, 0.17, 7.55]]}, {"site": "Ti", "mean": 5.53, "tensor": [[5.07, 0.24, -0.27], [0.01, 4.94, -1.03], [0.68, -1.13, 6.56]]}, {"site": "Si", "mean": 3.52, "tensor": [[3.67, -0.3, 0.44], [-0.36, 3.52, 0.54], [-0.2, -0.18, 3.38]]}, {"site": "O1", "mean": -2.89, "tensor": [[-1.86, 0.15, 0.71], [0.11, -1.96, 1.43], [0.71, 1.34, -4.85]]}, {"site": "O2", "mean": -2.15, "tensor": [[-2.61, 0.37, 0.61], [0.27, -2.01, -0.33], [0.62, -0.24, -1.82]]}, {"site": "O3", "mean": -2.24, "tensor": [[-1.66, -0.06, -0.28], [-0.12, -3.05, -0.94], [-0.15, -0.86, -2.02]]}, {"site": "O4", "mean": -2.14, "tensor": [[-2.09, 0.42, -0.55], [0.54, -2.28, 0.57], [-0.55, 0.59, -2.04]]}, {"site": "O5", "mean": -2.21, "tensor": [[-2.92, -0.59, -0.76], [-0.51, -1.89, -0.4], [-0.6, -0.22, -1.8]]}], "infrared_active_frequencies_cm-1": [99, 146, 151, 192, 211, 235, 256, 272, 287, 292, 299, 315, 350, 391, 444, 475, 495, 534, 548, 569, 818, 853, 896, 909], "permittivity_that_each_adds": [1.67, 0.17, 1.39, 3.06, 1.68, 0.14, 0.35, 0.48, 0.52, 1.58, 0.45, 1.06, 0.07, 0.47, 0.06, 0.94, 0.27, 0.0, 0.17, 0.16, 0.28, 0.1, 0.13, 0.22], "other_optical_frequencies_cm-1": [102, 144, 178, 207, 224, 284, 293, 316, 325, 348, 383, 422, 489, 537, 560, 567, 745, 837, 883, 927, 986], "highest_polar_longitudinal_frequency_cm-1": 1029}, "structure": {"cell": {"a": 5.415, "b": 5.583, "c": 7.252, "alpha": 104.26, "beta": 102.65, "gamma": 106.41}, "sites": [["Ca", "2i", 0.3373, 0.6684, 0.7041], ["Zr", "1a", 0, 0, 0], ["Ti", "1b", 0, 0, 0.5], ["Si", "2i", 0.323, 0.6858, 0.2556], ["O", "2i", 0.0876, 0.9294, 0.7379], ["O", "2i", 0.0943, 0.6815, 0.3733], ["O", "2i", 0.2724, 0.3915, 0.1113], ["O", "2i", 0.323, 0.8888, 0.1289], ["O", "2i", 0.3894, 0.2396, 0.5691]], "relaxed_in": "r²SCAN", "starting_structure": "a calculated one from the Materials Project"}, "ground_state": {"method": "r²SCAN", "program": "dft", "energy_above_hull_meV_per_atom": 10, "magnetic_order": "none"}, "notes_on_the_results": {"notes": ["Of the 15.4 that the ions add to the mean permittivity, 3.06 comes from the vibration at 192 cm⁻¹ (kinetic energy 41% O, 23% Zr, 17% Ti and 12% Ca), 1.68 from that at 211 cm⁻¹ (61% O and 29% Ca) and 1.67 from that at 99 cm⁻¹ (66% Ca, 15% O and 11% Ti). The polar vibrations' mean frequency, weighted by what each adds and taken over inverse squares, is 190 cm⁻¹.", "The lowest optical vibration's kinetic energy is 66% Ca, 15% O and 11% Ti, and the highest one's 70% O and 29% Si.", "The structure's symmetry forbids piezoelectricity."]}, "run_times": {"this_property": ["r²SCAN DFPT Γ-point phonons, permittivity and Born charges with their ground state (16 atoms, 60 k-points, further k-points of its own for the field's response): 39 s on 16 vCPUs (AMD EPYC)."]}}